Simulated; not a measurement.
{"material": "amorphous Sr₀.₇Si₀.₃O₁.₃ on 4H-SiC", "family": "amorphous insulators on GaN and silicon carbide", "design": {"channel": "4H-SiC", "host": "Sr", "guest": "Si", "share": 0.3, "nitrogen": 0}, "what": "one periodic stack of amorphous Sr₀.₇Si₀.₃O₁.₃ and 4H-SiC(0001), with two interfaces", "formula": "Sr30C120H24O68Si133", "method": "Quenched from the melt with the learned potential PET-MAD, and partly relaxed in r²SCAN with the channel's inner planes held. The barriers use this stack's line-up, HSE06 edges for the channel, and dielectric-dependent PBE0 edges for the vibrating glass. The channel is two mirrored halves, whose backs are capped with hydrogen and face each other across a gap.", "check_against_measurements": {"summary": "Barriers for holes were compared with 18 photoemission values from three groups, mostly of simple oxides on GaN. A change of insulator within one group's values was 0.63 eV off, against 1.03 eV for predicting no change, but among the metal oxides alone it was hardly better than predicting no change. Barriers for electrons failed the same check (1.6 eV off, no better than no change), and oxynitrides, the interface's own dipole and the other properties are unchecked.", "properties": {"barrier for holes": {"bar": "missed, with an error in a change of 0.63 eV, where 0.5 was allowed and predicting no change gives 1.03", "least_change_taken_as_resolved": "0.65 eV"}}, "failed": {"barrier for electrons": "an error in a change of 1.63 eV, against a bar of 0.50 and 1.60 for predicting no change"}}, "known_limit": "Against 12 measured cases on GaN and SiC, ten of this method's conduction edges were within about 0.8 eV, as often high as low. MgO's was about 3 eV too low, and that of an oxide of Al and Ti 1.5 eV too high. So a change in the barrier for electrons between insulators was no better than predicting none.", "caveats": ["By our own rule, a cell is partly crystallised if its cations' strongest Bragg peak is over half a perfect crystal's. Glassy ones have 0.15 to 0.4 of it, and some lie between.", "The hybrid's gaps of these glasses can miss those of real films by about 2 eV either way. Silica's is 9.9 eV against a measured 8.9 (Afanas'ev and Stesmans, 2000), and MgO's barriers on GaN are 2.3 eV for holes and 0.1 for electrons, against a measured 1.2 and 2.8 (Supardan and colleagues, 2019)."], "quench_ps": 13.8, "partly_crystallised": false, "strongest_bragg_peak_of_the_cations": 0.185, "barriers_ev": {"electrons": 1.495, "holes": 1.136}, "r2scan_gap_at_one_k_point_ev": 1.529, "largest_force_left_ev_angstrom": 0.464, "structure_from_learned_potential": {"lattice_angstrom": [[9.228, 5.328, 0.0], [-9.228, 5.328, 0.0], [0.0, 0.0, 50.197]], "sites_fractional": [["Si", 0.9977, 0.4995, 0.5364], ["Si", 0.1583, 0.8287, 0.5454], ["Si", 0.9942, 0.9983, 0.5457], ["Si", 0.1684, 0.3388, 0.5481], ["Si", 0.3353, 0.6679, 0.5449], ["Si", 0.3304, 0.1668, 0.5489], ["Si", 0.5046, 0.5013, 0.547], ["Si", 0.6648, 0.8335, 0.5434], ["Si", 0.493, 0.9954, 0.5465], ["Si", 0.6635, 0.3287, 0.5493], ["Si", 0.8312, 0.6717, 0.545], ["Si", 0.8295, 0.1653, 0.549], ["C", 0.1677, 0.6661, 0.532], ["C", 0.3283, 0.999, 0.5345], ["C", 0.164, 0.1677, 0.5355], ["C", 0.3348, 0.5009, 0.534], ["C", 0.498, 0.8338, 0.5327], ["C", 0.4989, 0.3305, 0.5349], ["C", 0.6657, 0.667, 0.5319], ["C", 0.8319, 0.0031, 0.5331], ["C", 0.6632, 0.1638, 0.5351], ["C", 0.8293, 0.5007, 0.5346], ["C", 0.9967, 0.8348, 0.5323], ["C", 0.9973, 0.3309, 0.534], ["Si", 0.1679, 0.6672, 0.4945], ["Si", 0.3328, 0.001, 0.4964], ["Si", 0.1668, 0.167, 0.4967], ["Si", 0.334, 0.4999, 0.4962], ["Si", 0.4999, 0.8336, 0.4953], ["Si", 0.4993, 0.3318, 0.4969], ["Si", 0.6664, 0.6666, 0.4952], ["Si", 0.8332, 0.001, 0.4957], ["Si", 0.6654, 0.1656, 0.4968], ["Si", 0.8311, 0.4999, 0.4953], ["Si", 0.9993, 0.8343, 0.4953], ["Si", 0.9996, 0.3316, 0.4954], ["C", 0.1667, 0.5, 0.4833], ["C", 0.3333, 0.8333, 0.4833], ["C", 0.1667, 1.0, 0.4833], ["C", 0.3333, 0.3333, 0.4833], ["C", 0.5, 0.6667, 0.4833], ["C", 0.5, 0.1667, 0.4833], ["C", 0.6667, 0.5, 0.4833], ["C", 0.8333, 0.8333, 0.4833], ["C", 0.6667, 1.0, 0.4833], ["C", 0.8333, 0.3333, 0.4833], ["C", 0.0, 0.6667, 0.4833], ["C", 0.0, 0.1667, 0.4833], ["Si", 0.1667, 0.5, 0.4456], ["Si", 0.3333, 0.8333, 0.4456], ["Si", 0.1667, 1.0, 0.4456], ["Si", 0.3333, 0.3333, 0.4456], ["Si", 0.5, 0.6667, 0.4456], ["Si", 0.5, 0.1667, 0.4456], ["Si", 0.6667, 0.5, 0.4456], ["Si", 0.8333, 0.8333, 0.4456], ["Si", 0.6667, 1.0, 0.4456], ["Si", 0.8333, 0.3333, 0.4456], ["Si", 0.0, 0.6667, 0.4456], ["Si", 0.0, 0.1667, 0.4456], ["C", 0.1667, 0.6667, 0.433], ["C", 0.3333, 0.0, 0.433], ["C", 0.1667, 0.1667, 0.433], ["C", 0.3333, 0.5, 0.433], ["C", 0.5, 0.8333, 0.433], ["C", 0.5, 0.3333, 0.433], ["C", 0.6667, 0.6667, 0.433], ["C", 0.8333, 0.0, 0.433], ["C", 0.6667, 0.1667, 0.433], ["C", 0.8333, 0.5, 0.433], ["C", 0.0, 0.8333, 0.433], ["C", 0.0, 0.3333, 0.433], ["Si", 0.1667, 0.6667, 0.3954], ["Si", 0.3333, 0.0, 0.3954], ["Si", 0.1667, 0.1667, 0.3954], ["Si", 0.3333, 0.5, 0.3954], ["Si", 0.5, 0.8333, 0.3954], ["Si", 0.5, 0.3333, 0.3954], ["Si", 0.6667, 0.6667, 0.3954], ["Si", 0.8333, 0.0, 0.3954], ["Si", 0.6667, 0.1667, 0.3954], ["Si", 0.8333, 0.5, 0.3954], ["Si", 0.0, 0.8333, 0.3954], ["Si", 0.0, 0.3333, 0.3954], ["C", 1.0, 0.5, 0.383], ["C", 0.1667, 0.8333, 0.383], ["C", 0.0, 0.0, 0.383], ["C", 0.1667, 0.3333, 0.383], ["C", 0.3333, 0.6667, 0.383], ["C", 0.3333, 0.1667, 0.383], ["C", 0.5, 0.5, 0.383], ["C", 0.6667, 0.8333, 0.383], ["C", 0.5, 1.0, 0.383], ["C", 0.6667, 0.3333, 0.383], ["C", 0.8333, 0.6667, 0.383], ["C", 0.8333, 0.1667, 0.383], ["Si", 1.0, 0.5, 0.3453], ["Si", 0.1667, 0.8333, 0.3453], ["Si", 0.0, 0.0, 0.3453], ["Si", 0.1667, 0.3333, 0.3453], ["Si", 0.3333, 0.6667, 0.3453], ["Si", 0.3333, 0.1667, 0.3453], ["Si", 0.5, 0.5, 0.3453], ["Si", 0.6667, 0.8333, 0.3453], ["Si", 0.5, 1.0, 0.3453], ["Si", 0.6667, 0.3333, 0.3453], ["Si", 0.8333, 0.6667, 0.3453], ["Si", 0.8333, 0.1667, 0.3453], ["C", 0.1667, 0.6667, 0.3327], ["C", 0.3333, 0.0, 0.3327], ["C", 0.1667, 0.1667, 0.3327], ["C", 0.3333, 0.5, 0.3327], ["C", 0.5, 0.8333, 0.3327], ["C", 0.5, 0.3333, 0.3327], ["C", 0.6667, 0.6667, 0.3327], ["C", 0.8333, 0.0, 0.3327], ["C", 0.6667, 0.1667, 0.3327], ["C", 0.8333, 0.5, 0.3327], ["C", 0.0, 0.8333, 0.3327], ["C", 0.0, 0.3333, 0.3327], ["H", 0.1667, 0.6667, 0.3114], ["H", 0.3333, 0.0, 0.3114], ["H", 0.1667, 0.1667, 0.3114], ["H", 0.3333, 0.5, 0.3114], ["H", 0.5, 0.8333, 0.3114], ["H", 0.5, 0.3333, 0.3114], ["H", 0.6667, 0.6667, 0.3114], ["H", 0.8333, 0.0, 0.3114], ["H", 0.6667, 0.1667, 0.3114], ["H", 0.8333, 0.5, 0.3114], ["H", 0.0, 0.8333, 0.3114], ["H", 0.0, 0.3333, 0.3114], ["Si", 0.0009, 0.5034, 0.0011], ["Si", 0.167, 0.8353, 0.9977], ["Si", 0.0011, 0.0049, 0.0014], ["Si", 0.1669, 0.3349, 0.0002], ["Si", 0.339, 0.6743, 0.9995], ["Si", 0.3339, 0.1685, 0.9981], ["Si", 0.5018, 0.5023, 0.9973], ["Si", 0.6662, 0.8373, 1.0], ["Si", 0.5005, 0.0037, 0.0013], ["Si", 0.6694, 0.3388, 0.002], ["Si", 0.8345, 0.6695, 0.0008], ["Si", 0.835, 0.1702, 0.0004], ["C", 0.1694, 0.6698, 0.0115], ["C", 0.3324, 0.0015, 0.0118], ["C", 0.1692, 0.17, 0.0128], ["C", 0.3345, 0.5037, 0.0108], ["C", 0.5015, 0.8368, 0.0135], ["C", 0.5001, 0.3352, 0.012], ["C", 0.6673, 0.6704, 0.0115], ["C", 0.8327, 0.0027, 0.0127], ["C", 0.6688, 0.1702, 0.0124], ["C", 0.836, 0.5044, 0.0141], ["C", 0.0016, 0.837, 0.0119], ["C", 0.0007, 0.3364, 0.0127], ["Si", 0.1676, 0.6676, 0.0498], ["Si", 0.3326, 0.0002, 0.0497], ["Si", 0.1677, 0.1674, 0.0502], ["Si", 0.3337, 0.5007, 0.0494], ["Si", 0.4999, 0.8334, 0.0506], ["Si", 0.4994, 0.3336, 0.0497], ["Si", 0.6664, 0.6671, 0.0497], ["Si", 0.8329, 0.0002, 0.0504], ["Si", 0.6671, 0.1671, 0.0504], ["Si", 0.8338, 0.5008, 0.0509], ["Si", 0.0006, 0.8341, 0.0499], ["Si", 0.0002, 0.3339, 0.0504], ["C", 0.1667, 0.5, 0.0626], ["C", 0.3333, 0.8333, 0.0626], ["C", 0.1667, 1.0, 0.0626], ["C", 0.3333, 0.3333, 0.0626], ["C", 0.5, 0.6667, 0.0626], ["C", 0.5, 0.1667, 0.0626], ["C", 0.6667, 0.5, 0.0626], ["C", 0.8333, 0.8333, 0.0626], ["C", 0.6667, 1.0, 0.0626], ["C", 0.8333, 0.3333, 0.0626], ["C", 0.0, 0.6667, 0.0626], ["C", 0.0, 0.1667, 0.0626], ["Si", 0.1667, 0.5, 0.1003], ["Si", 0.3333, 0.8333, 0.1003], ["Si", 0.1667, 1.0, 0.1003], ["Si", 0.3333, 0.3333, 0.1003], ["Si", 0.5, 0.6667, 0.1003], ["Si", 0.5, 0.1667, 0.1003], ["Si", 0.6667, 0.5, 0.1003], ["Si", 0.8333, 0.8333, 0.1003], ["Si", 0.6667, 1.0, 0.1003], ["Si", 0.8333, 0.3333, 0.1003], ["Si", 0.0, 0.6667, 0.1003], ["Si", 0.0, 0.1667, 0.1003], ["C", 0.1667, 0.6667, 0.1129], ["C", 0.3333, 0.0, 0.1129], ["C", 0.1667, 0.1667, 0.1129], ["C", 0.3333, 0.5, 0.1129], ["C", 0.5, 0.8333, 0.1129], ["C", 0.5, 0.3333, 0.1129], ["C", 0.6667, 0.6667, 0.1129], ["C", 0.8333, 0.0, 0.1129], ["C", 0.6667, 0.1667, 0.1129], ["C", 0.8333, 0.5, 0.1129], ["C", 0.0, 0.8333, 0.1129], ["C", 0.0, 0.3333, 0.1129], ["Si", 0.1667, 0.6667, 0.1505], ["Si", 0.3333, 0.0, 0.1505], ["Si", 0.1667, 0.1667, 0.1505], ["Si", 0.3333, 0.5, 0.1505], ["Si", 0.5, 0.8333, 0.1505], ["Si", 0.5, 0.3333, 0.1505], ["Si", 0.6667, 0.6667, 0.1505], ["Si", 0.8333, 0.0, 0.1505], ["Si", 0.6667, 0.1667, 0.1505], ["Si", 0.8333, 0.5, 0.1505], ["Si", 0.0, 0.8333, 0.1505], ["Si", 0.0, 0.3333, 0.1505], ["C", 1.0, 0.5, 0.1629], ["C", 0.1667, 0.8333, 0.1629], ["C", 0.0, 0.0, 0.1629], ["C", 0.1667, 0.3333, 0.1629], ["C", 0.3333, 0.6667, 0.1629], ["C", 0.3333, 0.1667, 0.1629], ["C", 0.5, 0.5, 0.1629], ["C", 0.6667, 0.8333, 0.1629], ["C", 0.5, 1.0, 0.1629], ["C", 0.6667, 0.3333, 0.1629], ["C", 0.8333, 0.6667, 0.1629], ["C", 0.8333, 0.1667, 0.1629], ["Si", 1.0, 0.5, 0.2006], ["Si", 0.1667, 0.8333, 0.2006], ["Si", 0.0, 0.0, 0.2006], ["Si", 0.1667, 0.3333, 0.2006], ["Si", 0.3333, 0.6667, 0.2006], ["Si", 0.3333, 0.1667, 0.2006], ["Si", 0.5, 0.5, 0.2006], ["Si", 0.6667, 0.8333, 0.2006], ["Si", 0.5, 1.0, 0.2006], ["Si", 0.6667, 0.3333, 0.2006], ["Si", 0.8333, 0.6667, 0.2006], ["Si", 0.8333, 0.1667, 0.2006], ["C", 0.1667, 0.6667, 0.2132], ["C", 0.3333, 0.0, 0.2132], ["C", 0.1667, 0.1667, 0.2132], ["C", 0.3333, 0.5, 0.2132], ["C", 0.5, 0.8333, 0.2132], ["C", 0.5, 0.3333, 0.2132], ["C", 0.6667, 0.6667, 0.2132], ["C", 0.8333, 0.0, 0.2132], ["C", 0.6667, 0.1667, 0.2132], ["C", 0.8333, 0.5, 0.2132], ["C", 0.0, 0.8333, 0.2132], ["C", 0.0, 0.3333, 0.2132], ["H", 0.1667, 0.6667, 0.2345], ["H", 0.3333, 0.0, 0.2345], ["H", 0.1667, 0.1667, 0.2345], ["H", 0.3333, 0.5, 0.2345], ["H", 0.5, 0.8333, 0.2345], ["H", 0.5, 0.3333, 0.2345], ["H", 0.6667, 0.6667, 0.2345], ["H", 0.8333, 0.0, 0.2345], ["H", 0.6667, 0.1667, 0.2345], ["H", 0.8333, 0.5, 0.2345], ["H", 0.0, 0.8333, 0.2345], ["H", 0.0, 0.3333, 0.2345], ["O", 0.5017, 0.879, 0.923], ["Sr", 0.425, 0.6975, 0.7121], ["O", 0.84, 0.1712, 0.5809], ["O", 0.1111, 0.5908, 0.8477], ["Sr", 0.066, 0.5294, 0.5976], ["O", 0.3899, 0.2236, 0.6943], ["O", 0.6961, 0.3587, 0.9692], ["O", 0.3365, 0.6846, 0.5778], ["O", 0.808, 0.8185, 0.6212], ["O", 0.0701, 0.4797, 0.8979], ["O", 0.5526, 0.1574, 0.9101], ["Sr", 0.901, 0.8432, 0.7108], ["O", 0.6654, 0.3187, 0.7327], ["O", 0.3597, 0.8781, 0.7941], ["Sr", 0.7412, 0.9203, 0.753], ["Sr", 0.5349, 0.9127, 0.8282], ["O", 0.8247, 0.691, 0.5778], ["O", 0.1517, 0.8676, 0.7102], ["O", 0.525, 0.513, 0.5783], ["Sr", 0.2725, 0.3392, 0.6698], ["O", 0.7708, 0.9754, 0.7011], ["O", 0.2853, 0.3554, 0.7984], ["O", 0.9072, 0.4094, 0.7873], ["Si", 0.9981, 0.1687, 0.9549], ["O", 0.5111, 0.8293, 0.619], ["O", 0.3199, 0.1645, 0.5814], ["Si", 0.3928, 0.828, 0.5992], ["Si", 0.0092, 0.4848, 0.8695], ["Sr", 0.5149, 0.3365, 0.9366], ["O", 0.5044, 0.5006, 0.9658], ["Sr", 0.6831, 0.4845, 0.6165], ["O", 0.3935, 0.2118, 0.8275], ["Si", 0.9043, 0.1203, 0.686], ["Sr", 0.4515, 0.5274, 0.763], ["O", 0.9116, 0.6342, 0.6925], ["Si", 0.8372, 0.5067, 0.9562], ["O", 0.1592, 0.8274, 0.9657], ["O", 0.3046, 0.1422, 0.7764], ["Sr", 0.9331, 0.4381, 0.6642], ["Sr", 0.1688, 0.8741, 0.7621], ["O", 0.3653, 0.7093, 0.9662], ["Sr", 0.6534, 0.8485, 0.6566], ["O", 0.9833, 0.505, 0.9677], ["Sr", 0.1841, 0.671, 0.9301], ["Sr", 0.6183, 0.4446, 0.6956], ["O", 0.4134, 0.3367, 0.6263], ["Sr", 0.2205, 0.1742, 0.7281], ["O", 0.4745, 0.9704, 0.5792], ["O", 0.9177, 0.2629, 0.7005], ["O", 0.6804, 0.3066, 0.6597], ["Si", 0.8075, 0.8274, 0.5898], ["O", 0.1676, 0.358, 0.5798], ["O", 0.963, 0.9701, 0.5788], ["O", 0.1767, 0.0893, 0.6294], ["Sr", 0.5507, 0.1565, 0.7689], ["Si", 0.5129, 0.8602, 0.9548], ["Si", 0.3859, 0.2765, 0.7991], ["O", 0.8627, 0.1514, 0.7744], ["O", 0.1509, 0.6135, 0.6986], ["Sr", 0.778, 0.5185, 0.7609], ["O", 0.2883, 0.6413, 0.7646], ["O", 0.9977, 0.0251, 0.9686], ["O", 0.1403, 0.3134, 0.9676], ["Sr", 0.1583, 0.5022, 0.8081], ["O", 0.5438, 0.7799, 0.7886], ["O", 0.9739, 0.2579, 0.8207], ["Sr", 0.0587, 0.1157, 0.7955], ["O", 0.85, 0.1169, 0.6549], ["Sr", 0.0181, 0.1783, 0.6152], ["O", 0.6616, 0.6675, 0.7338], ["Sr", 0.6555, 0.1462, 0.6185], ["O", 0.9976, 0.1549, 0.924], ["O", 0.4646, 0.9019, 0.6792], ["O", 0.4647, 0.5994, 0.6684], ["Sr", 0.3164, 0.0175, 0.67], ["Si", 0.3365, 0.1723, 0.6149], ["Sr", 0.638, 0.1415, 0.6982], ["O", 0.143, 0.4317, 0.6359], ["O", 0.8545, 0.1725, 0.9672], ["Si", 0.4183, 0.8009, 0.7734], ["O", 0.5084, 0.9795, 0.8718], ["Si", 0.854, 0.2471, 0.7994], ["O", 0.131, 0.7907, 0.5759], ["Sr", 0.5945, 0.237, 0.8512], ["O", 0.2768, 0.4182, 0.7266], ["O", 0.9905, 0.9502, 0.7568], ["Sr", 0.0565, 0.8282, 0.6173], ["Sr", 0.0546, 0.4216, 0.7374], ["O", 0.6493, 0.8487, 0.9669], ["O", 0.8404, 0.3774, 0.8673], ["O", 0.4157, 0.0858, 0.6241], ["Sr", 0.1506, 0.992, 0.9348], ["O", 0.9304, 0.574, 0.6267], ["O", 0.2518, 0.7755, 0.6176], ["Sr", 0.8273, 0.2611, 0.9128], ["O", 0.3294, 0.1644, 0.9659], ["O", 0.0169, 0.6396, 0.7409], ["Si", 0.4584, 0.9857, 0.9022], ["O", 0.6735, 0.8328, 0.5761], ["Sr", 0.2923, 0.6829, 0.6569], ["Si", 0.0607, 0.6893, 0.7096], ["O", 0.8388, 0.65, 0.9682], ["O", 0.0487, 0.1066, 0.6892], ["O", 0.5109, 0.9976, 0.9686], ["O", 0.547, 0.3864, 0.7867], ["O", 0.2862, 0.9123, 0.908], ["O", 0.493, 0.9086, 0.7477], ["Sr", 0.3808, 0.5273, 0.6108], ["O", 0.6863, 0.163, 0.8116], ["O", 0.679, 0.3307, 0.5811], ["O", 0.8184, 0.4854, 0.9253]]}, "structure_after_r2scan": {"lattice_angstrom": [[9.228, 5.328, 0.0], [-9.228, 5.328, 0.0], [0.0, 0.0, 50.197]], "sites_fractional": [["Si", 0.9991, 0.4991, 0.5375], ["Si", 0.1588, 0.8276, 0.5466], ["Si", 0.9955, 0.9965, 0.5459], ["Si", 0.1703, 0.3383, 0.5482], ["Si", 0.3376, 0.6671, 0.5457], ["Si", 0.3326, 0.1661, 0.5485], ["Si", 0.5045, 0.5006, 0.5473], ["Si", 0.6667, 0.8323, 0.5438], ["Si", 0.4936, 0.9936, 0.5466], ["Si", 0.6648, 0.3275, 0.5487], ["Si", 0.8321, 0.6695, 0.5444], ["Si", 0.8324, 0.1646, 0.5486], ["C", 0.1689, 0.6656, 0.5329], ["C", 0.329, 0.9973, 0.5347], ["C", 0.165, 0.1666, 0.5356], ["C", 0.3358, 0.5005, 0.5341], ["C", 0.4997, 0.8327, 0.533], ["C", 0.5001, 0.3307, 0.5348], ["C", 0.6661, 0.6657, 0.532], ["C", 0.8334, 0.0017, 0.5331], ["C", 0.6641, 0.162, 0.5351], ["C", 0.8305, 0.4991, 0.5341], ["C", 0.9986, 0.8336, 0.5325], ["C", 0.999, 0.3312, 0.5339], ["Si", 0.1681, 0.6671, 0.4949], ["Si", 0.3325, 0.0004, 0.4967], ["Si", 0.1668, 0.1668, 0.4969], ["Si", 0.3343, 0.4999, 0.4964], ["Si", 0.5002, 0.8331, 0.4956], ["Si", 0.4996, 0.3319, 0.4969], ["Si", 0.6663, 0.6665, 0.4954], ["Si", 0.8332, 0.0006, 0.4959], ["Si", 0.6653, 0.165, 0.4969], ["Si", 0.8314, 0.4996, 0.4952], ["Si", 0.9999, 0.8343, 0.4955], ["Si", 0.9999, 0.3318, 0.4955], ["C", 0.1667, 0.5, 0.4833], ["C", 0.3333, 0.8333, 0.4833], ["C", 0.1667, 1.0, 0.4833], ["C", 0.3333, 0.3333, 0.4833], ["C", 0.5, 0.6667, 0.4833], ["C", 0.5, 0.1667, 0.4833], ["C", 0.6667, 0.5, 0.4833], ["C", 0.8333, 0.8333, 0.4833], ["C", 0.6667, 1.0, 0.4833], ["C", 0.8333, 0.3333, 0.4833], ["C", 0.0, 0.6667, 0.4833], ["C", 0.0, 0.1667, 0.4833], ["Si", 0.1667, 0.5, 0.4456], ["Si", 0.3333, 0.8333, 0.4456], ["Si", 0.1667, 1.0, 0.4456], ["Si", 0.3333, 0.3333, 0.4456], ["Si", 0.5, 0.6667, 0.4456], ["Si", 0.5, 0.1667, 0.4456], ["Si", 0.6667, 0.5, 0.4456], ["Si", 0.8333, 0.8333, 0.4456], ["Si", 0.6667, 1.0, 0.4456], ["Si", 0.8333, 0.3333, 0.4456], ["Si", 0.0, 0.6667, 0.4456], ["Si", 0.0, 0.1667, 0.4456], ["C", 0.1667, 0.6667, 0.433], ["C", 0.3333, 0.0, 0.433], ["C", 0.1667, 0.1667, 0.433], ["C", 0.3333, 0.5, 0.433], ["C", 0.5, 0.8333, 0.433], ["C", 0.5, 0.3333, 0.433], ["C", 0.6667, 0.6667, 0.433], ["C", 0.8333, 0.0, 0.433], ["C", 0.6667, 0.1667, 0.433], ["C", 0.8333, 0.5, 0.433], ["C", 0.0, 0.8333, 0.433], ["C", 0.0, 0.3333, 0.433], ["Si", 0.1667, 0.6667, 0.3954], ["Si", 0.3333, 0.0, 0.3954], ["Si", 0.1667, 0.1667, 0.3954], ["Si", 0.3333, 0.5, 0.3954], ["Si", 0.5, 0.8333, 0.3954], ["Si", 0.5, 0.3333, 0.3954], ["Si", 0.6667, 0.6667, 0.3954], ["Si", 0.8333, 0.0, 0.3954], ["Si", 0.6667, 0.1667, 0.3954], ["Si", 0.8333, 0.5, 0.3954], ["Si", 0.0, 0.8333, 0.3954], ["Si", 0.0, 0.3333, 0.3954], ["C", 1.0, 0.5, 0.383], ["C", 0.1667, 0.8333, 0.383], ["C", 0.0, 0.0, 0.383], ["C", 0.1667, 0.3333, 0.383], ["C", 0.3333, 0.6667, 0.383], ["C", 0.3333, 0.1667, 0.383], ["C", 0.5, 0.5, 0.383], ["C", 0.6667, 0.8333, 0.383], ["C", 0.5, 1.0, 0.383], ["C", 0.6667, 0.3333, 0.383], ["C", 0.8333, 0.6667, 0.383], ["C", 0.8333, 0.1667, 0.383], ["Si", 1.0, 0.5, 0.3453], ["Si", 0.1667, 0.8333, 0.3453], ["Si", 0.0, 0.0, 0.3453], ["Si", 0.1667, 0.3333, 0.3453], ["Si", 0.3333, 0.6667, 0.3453], ["Si", 0.3333, 0.1667, 0.3453], ["Si", 0.5, 0.5, 0.3453], ["Si", 0.6667, 0.8333, 0.3453], ["Si", 0.5, 1.0, 0.3453], ["Si", 0.6667, 0.3333, 0.3453], ["Si", 0.8333, 0.6667, 0.3453], ["Si", 0.8333, 0.1667, 0.3453], ["C", 0.1667, 0.6667, 0.3327], ["C", 0.3333, 0.0, 0.3327], ["C", 0.1667, 0.1667, 0.3327], ["C", 0.3333, 0.5, 0.3327], ["C", 0.5, 0.8333, 0.3327], ["C", 0.5, 0.3333, 0.3327], ["C", 0.6667, 0.6667, 0.3327], ["C", 0.8333, 0.0, 0.3327], ["C", 0.6667, 0.1667, 0.3327], ["C", 0.8333, 0.5, 0.3327], ["C", 0.0, 0.8333, 0.3327], ["C", 0.0, 0.3333, 0.3327], ["H", 0.1667, 0.6667, 0.3114], ["H", 0.3333, 0.0, 0.3114], ["H", 0.1667, 0.1667, 0.3114], ["H", 0.3333, 0.5, 0.3114], ["H", 0.5, 0.8333, 0.3114], ["H", 0.5, 0.3333, 0.3114], ["H", 0.6667, 0.6667, 0.3114], ["H", 0.8333, 0.0, 0.3114], ["H", 0.6667, 0.1667, 0.3114], ["H", 0.8333, 0.5, 0.3114], ["H", 0.0, 0.8333, 0.3114], ["H", 0.0, 0.3333, 0.3114], ["Si", 0.0002, 0.5006, 0.0013], ["Si", 0.1664, 0.832, 0.9977], ["Si", 0.0006, 0.0028, 0.0009], ["Si", 0.1658, 0.3323, 0.9999], ["Si", 0.3374, 0.6708, 0.9997], ["Si", 0.3342, 0.1664, 0.9982], ["Si", 0.5008, 0.4991, 0.9972], ["Si", 0.6656, 0.8344, 0.0001], ["Si", 0.4996, 0.0007, 0.0011], ["Si", 0.6684, 0.3357, 0.002], ["Si", 0.8335, 0.6667, 0.0006], ["Si", 0.8343, 0.1676, 0.0004], ["C", 0.1685, 0.6672, 0.0117], ["C", 0.3321, 0.9993, 0.0118], ["C", 0.1688, 0.1679, 0.0125], ["C", 0.3336, 0.501, 0.0108], ["C", 0.5007, 0.8344, 0.0135], ["C", 0.4999, 0.3332, 0.012], ["C", 0.6667, 0.6677, 0.0115], ["C", 0.8325, 0.0002, 0.0126], ["C", 0.6678, 0.1675, 0.0123], ["C", 0.8351, 0.5019, 0.014], ["C", 0.0008, 0.8349, 0.0115], ["C", 0.0001, 0.3343, 0.0128], ["Si", 0.1674, 0.6669, 0.0498], ["Si", 0.3326, 0.9997, 0.0496], ["Si", 0.1676, 0.167, 0.05], ["Si", 0.3334, 0.5, 0.0493], ["Si", 0.4998, 0.8331, 0.0505], ["Si", 0.4993, 0.3331, 0.0497], ["Si", 0.6664, 0.6666, 0.0496], ["Si", 0.8329, 0.9997, 0.0502], ["Si", 0.6669, 0.1666, 0.0503], ["Si", 0.8336, 0.5005, 0.0508], ["Si", 0.0004, 0.8339, 0.0497], ["Si", 0.0001, 0.3335, 0.0503], ["C", 0.1667, 0.5, 0.0626], ["C", 0.3333, 0.8333, 0.0626], ["C", 0.1667, 1.0, 0.0626], ["C", 0.3333, 0.3333, 0.0626], ["C", 0.5, 0.6667, 0.0626], ["C", 0.5, 0.1667, 0.0626], ["C", 0.6667, 0.5, 0.0626], ["C", 0.8333, 0.8333, 0.0626], ["C", 0.6667, 1.0, 0.0626], ["C", 0.8333, 0.3333, 0.0626], ["C", 0.0, 0.6667, 0.0626], ["C", 0.0, 0.1667, 0.0626], ["Si", 0.1667, 0.5, 0.1003], ["Si", 0.3333, 0.8333, 0.1003], ["Si", 0.1667, 1.0, 0.1003], ["Si", 0.3333, 0.3333, 0.1003], ["Si", 0.5, 0.6667, 0.1003], ["Si", 0.5, 0.1667, 0.1003], ["Si", 0.6667, 0.5, 0.1003], ["Si", 0.8333, 0.8333, 0.1003], ["Si", 0.6667, 1.0, 0.1003], ["Si", 0.8333, 0.3333, 0.1003], ["Si", 0.0, 0.6667, 0.1003], ["Si", 0.0, 0.1667, 0.1003], ["C", 0.1667, 0.6667, 0.1129], ["C", 0.3333, 0.0, 0.1129], ["C", 0.1667, 0.1667, 0.1129], ["C", 0.3333, 0.5, 0.1129], ["C", 0.5, 0.8333, 0.1129], ["C", 0.5, 0.3333, 0.1129], ["C", 0.6667, 0.6667, 0.1129], ["C", 0.8333, 0.0, 0.1129], ["C", 0.6667, 0.1667, 0.1129], ["C", 0.8333, 0.5, 0.1129], ["C", 0.0, 0.8333, 0.1129], ["C", 0.0, 0.3333, 0.1129], ["Si", 0.1667, 0.6667, 0.1505], ["Si", 0.3333, 0.0, 0.1505], ["Si", 0.1667, 0.1667, 0.1505], ["Si", 0.3333, 0.5, 0.1505], ["Si", 0.5, 0.8333, 0.1505], ["Si", 0.5, 0.3333, 0.1505], ["Si", 0.6667, 0.6667, 0.1505], ["Si", 0.8333, 0.0, 0.1505], ["Si", 0.6667, 0.1667, 0.1505], ["Si", 0.8333, 0.5, 0.1505], ["Si", 0.0, 0.8333, 0.1505], ["Si", 0.0, 0.3333, 0.1505], ["C", 1.0, 0.5, 0.1629], ["C", 0.1667, 0.8333, 0.1629], ["C", 0.0, 0.0, 0.1629], ["C", 0.1667, 0.3333, 0.1629], ["C", 0.3333, 0.6667, 0.1629], ["C", 0.3333, 0.1667, 0.1629], ["C", 0.5, 0.5, 0.1629], ["C", 0.6667, 0.8333, 0.1629], ["C", 0.5, 1.0, 0.1629], ["C", 0.6667, 0.3333, 0.1629], ["C", 0.8333, 0.6667, 0.1629], ["C", 0.8333, 0.1667, 0.1629], ["Si", 1.0, 0.5, 0.2006], ["Si", 0.1667, 0.8333, 0.2006], ["Si", 0.0, 0.0, 0.2006], ["Si", 0.1667, 0.3333, 0.2006], ["Si", 0.3333, 0.6667, 0.2006], ["Si", 0.3333, 0.1667, 0.2006], ["Si", 0.5, 0.5, 0.2006], ["Si", 0.6667, 0.8333, 0.2006], ["Si", 0.5, 1.0, 0.2006], ["Si", 0.6667, 0.3333, 0.2006], ["Si", 0.8333, 0.6667, 0.2006], ["Si", 0.8333, 0.1667, 0.2006], ["C", 0.1667, 0.6667, 0.2132], ["C", 0.3333, 0.0, 0.2132], ["C", 0.1667, 0.1667, 0.2132], ["C", 0.3333, 0.5, 0.2132], ["C", 0.5, 0.8333, 0.2132], ["C", 0.5, 0.3333, 0.2132], ["C", 0.6667, 0.6667, 0.2132], ["C", 0.8333, 0.0, 0.2132], ["C", 0.6667, 0.1667, 0.2132], ["C", 0.8333, 0.5, 0.2132], ["C", 0.0, 0.8333, 0.2132], ["C", 0.0, 0.3333, 0.2132], ["H", 0.1667, 0.6667, 0.2345], ["H", 0.3333, 0.0, 0.2345], ["H", 0.1667, 0.1667, 0.2345], ["H", 0.3333, 0.5, 0.2345], ["H", 0.5, 0.8333, 0.2345], ["H", 0.5, 0.3333, 0.2345], ["H", 0.6667, 0.6667, 0.2345], ["H", 0.8333, 0.0, 0.2345], ["H", 0.6667, 0.1667, 0.2345], ["H", 0.8333, 0.5, 0.2345], ["H", 0.0, 0.8333, 0.2345], ["H", 0.0, 0.3333, 0.2345], ["O", 0.5037, 0.8674, 0.9234], ["Sr", 0.4432, 0.6755, 0.7146], ["O", 0.8489, 0.172, 0.5805], ["O", 0.0629, 0.5535, 0.8398], ["Sr", 0.0686, 0.5202, 0.5997], ["O", 0.4168, 0.2279, 0.6976], ["O", 0.6944, 0.3539, 0.9691], ["O", 0.3431, 0.6844, 0.5787], ["O", 0.8068, 0.7993, 0.6209], ["O", 0.0643, 0.4764, 0.8925], ["O", 0.54, 0.1393, 0.9092], ["Sr", 0.9307, 0.814, 0.7166], ["O", 0.6877, 0.2732, 0.7401], ["O", 0.4101, 0.8591, 0.7983], ["Sr", 0.7722, 0.8594, 0.7644], ["Sr", 0.5935, 0.8898, 0.8319], ["O", 0.826, 0.6845, 0.5772], ["O", 0.1744, 0.8315, 0.7183], ["O", 0.5223, 0.5129, 0.5787], ["Sr", 0.2934, 0.3328, 0.6756], ["O", 0.7985, 0.9384, 0.7025], ["O", 0.2863, 0.3028, 0.7944], ["O", 0.9277, 0.3023, 0.7867], ["Si", 0.9958, 0.1661, 0.9546], ["O", 0.5254, 0.8458, 0.6199], ["O", 0.3276, 0.1662, 0.5808], ["Si", 0.3991, 0.828, 0.6002], ["Si", 0.984, 0.4635, 0.8652], ["Sr", 0.5167, 0.3327, 0.9361], ["O", 0.5025, 0.4937, 0.9657], ["Sr", 0.6811, 0.4867, 0.6144], ["O", 0.3484, 0.1545, 0.829], ["Si", 0.9369, 0.0864, 0.6889], ["Sr", 0.4766, 0.4906, 0.7655], ["O", 0.9388, 0.603, 0.6969], ["Si", 0.8366, 0.5014, 0.9564], ["O", 0.1589, 0.8207, 0.9657], ["O", 0.3445, 0.1029, 0.7768], ["Sr", 0.9371, 0.3989, 0.6674], ["Sr", 0.1921, 0.8358, 0.7684], ["O", 0.3617, 0.7021, 0.9663], ["Sr", 0.6635, 0.84, 0.6579], ["O", 0.9824, 0.5004, 0.9679], ["Sr", 0.1739, 0.6491, 0.9291], ["Sr", 0.6571, 0.4094, 0.7045], ["O", 0.4142, 0.3279, 0.6268], ["Sr", 0.2498, 0.1444, 0.7324], ["O", 0.4764, 0.9677, 0.5792], ["O", 0.9485, 0.2279, 0.7041], ["O", 0.6814, 0.2354, 0.6695], ["Si", 0.8119, 0.8213, 0.5898], ["O", 0.1705, 0.3583, 0.5799], ["O", 0.9645, 0.966, 0.5791], ["O", 0.1829, 0.0721, 0.6269], ["Sr", 0.5796, 0.1127, 0.7767], ["Si", 0.51, 0.8518, 0.9553], ["Si", 0.3903, 0.2296, 0.7999], ["O", 0.8277, 0.0152, 0.8021], ["O", 0.1739, 0.5811, 0.7034], ["Sr", 0.803, 0.4678, 0.7693], ["O", 0.3087, 0.6145, 0.7684], ["O", 0.9987, 0.023, 0.9678], ["O", 0.1382, 0.3106, 0.9673], ["Sr", 0.1722, 0.4565, 0.8103], ["O", 0.5554, 0.7176, 0.7944], ["O", 0.9994, 0.232, 0.8322], ["Sr", 0.0808, 0.0645, 0.8093], ["O", 0.8956, 0.0928, 0.6575], ["Sr", 0.0352, 0.1751, 0.6156], ["O", 0.7087, 0.6207, 0.7424], ["Sr", 0.6718, 0.1413, 0.6154], ["O", 0.9904, 0.1582, 0.9236], ["O", 0.4866, 0.88, 0.6845], ["O", 0.4632, 0.5928, 0.6668], ["Sr", 0.4186, 0.059, 0.6698], ["Si", 0.3435, 0.166, 0.6141], ["Sr", 0.6741, 0.0889, 0.7093], ["O", 0.1441, 0.4261, 0.6369], ["O", 0.8527, 0.1686, 0.9674], ["Si", 0.4499, 0.7637, 0.7783], ["O", 0.5092, 0.9526, 0.8728], ["Si", 0.8663, 0.1817, 0.8112], ["O", 0.1321, 0.7908, 0.5773], ["Sr", 0.5652, 0.1981, 0.8529], ["O", 0.3121, 0.4007, 0.7277], ["O", 0.0248, 0.9283, 0.7651], ["Sr", 0.0558, 0.8118, 0.621], ["Sr", 0.091, 0.3921, 0.7402], ["O", 0.6475, 0.8424, 0.9672], ["O", 0.8142, 0.3599, 0.8677], ["O", 0.44, 0.0958, 0.6223], ["Sr", 0.1619, 0.9866, 0.9353], ["O", 0.9152, 0.5408, 0.6291], ["O", 0.2584, 0.7688, 0.6192], ["Sr", 0.8215, 0.2529, 0.9114], ["O", 0.3329, 0.1621, 0.9659], ["O", 0.0326, 0.5954, 0.7462], ["Si", 0.4547, 0.9648, 0.9023], ["O", 0.6789, 0.8306, 0.5765], ["Sr", 0.2952, 0.6799, 0.6606], ["Si", 0.0832, 0.6545, 0.7155], ["O", 0.8367, 0.6445, 0.9679], ["O", 0.0798, 0.0731, 0.6941], ["O", 0.5081, 0.9907, 0.9684], ["O", 0.5624, 0.3447, 0.7952], ["O", 0.2819, 0.889, 0.908], ["O", 0.5416, 0.8689, 0.7529], ["Sr", 0.3814, 0.523, 0.6138], ["O", 0.7055, 0.1487, 0.8214], ["O", 0.6837, 0.3308, 0.5804], ["O", 0.8205, 0.479, 0.9255]]}, "definitions": "The barrier for holes is the channel's valence edge less the insulator's, and that for electrons is the insulator's conduction edge less the channel's. By our own rule, the glass's valence edge passes over one filled level for every 20 anions, which in oxides usually puts it 0.2 to 0.7 eV under the highest, and with nitrogen can put it further. Its conduction edge passes over up to as many empty levels that are spread over fewer than ten atoms.", "run_times": ["r²SCAN and HSE06 on the channel's crystal (8 atoms): 8 s on 16 vCPUs (Intel Xeon).", "melt, quench and vibrations of the glass with PET-MAD, 6 runs (106 atoms): 1,825 to 1,887 s each on 4 vCPUs (AMD EPYC).", "r²SCAN relaxation of the glass in the DFT code, 6 runs (106 atoms): 138 to 912 s each on 16 vCPUs (AMD EPYC, Intel Xeon).", "levels of the glass in the DFT code, once with HSE06 and twice with dielectric-dependent PBE0, 6 runs (106 atoms): 237 to 476 s each on 16 vCPUs (AMD EPYC, Intel Xeon).", "melt and quench of the insulator on the channel with PET-MAD, 10 runs (279 atoms): 825 to 1,529 s each on 16 vCPUs (AMD EPYC, Intel Xeon).", "r²SCAN relaxation of the stack in the DFT code, 10 runs (375 atoms): 237 to 574 s each on 16 vCPUs (Intel Xeon)."]}